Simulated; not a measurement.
{"formula": "UIr2Si2", "space_group": "P4/nmm", "property": "altermagnetism and spin splitting", "method": {"name": "r²SCAN", "program": "dft", "known_error": "Its classing of a given order agreed with a second analysis for all 137 antiferromagnets in our tests, so it is as sure as the calculated order and structure."}, "notes": ["These values belong to the calculated collinear order, which may well not be the real one, and another order would have others.", "In the calculated order, spins are opposed in half of the U–U pairs at 4.14 Å and in half at 5.60 Å. The real crystal's pattern can be another.", "The values leave out spin–orbit coupling.", "The remaining notes are on the crystal's structure and ground state.", "A real form can lie above another if it is made at high pressure or temperature. DFT can also misrank two forms, as r²SCAN puts rutile above anatase, and hcp Co above bcc.", "A partly filled 5f shell has several states in r²SCAN, and a calculation can end in one that is up to 0.1 eV per atom above the lowest, with another gap and another ranking of the magnetic orders. In our tests, r²SCAN's volumes for metals with moments on uranium ran from 4% too small to 7% too large.", "The moments on uranium are the spins alone, without the orbital moment, which opposes the spin and is usually as large or larger. The real moments on uranium, and their order, may be quite different, and in many such metals they vanish.", "DFT can miss strong correlation in the 5f bands of uranium, so the real states at the Fermi level may be quite different.", "r²SCAN can give a metal moments that are too large, or that the real one lacks, and can choose the wrong order."], "caution": "The crystal's structure or ground state is in some doubt; see the notes after the results.", "values": {"is_altermagnet": false, "largest_spin_moment_within_a_sphere_μB": 2.17}, "measured": ["Measured: ordered moment 0.1 μB (CaBe2Ge2 type, for U, neutron diffraction).", "Measured: ordered moment 0.1 μB (for U, neutron diffraction)."], "structure": {"origin_choice": 2, "cell": {"a": 4.138, "c": 9.788}, "sites": [["U", "2c", 0.25, 0.25, 0.2563], ["Ir", "2a", 0.75, 0.25, 0], ["Ir", "2c", 0.25, 0.25, 0.6275], ["Si", "2b", 0.75, 0.25, 0.5], ["Si", "2c", 0.25, 0.25, 0.8687]], "relaxed_in": "r²SCAN", "starting_structure": "a measured one from the Crystallography Open Database"}, "ground_state": {"method": "r²SCAN", "program": "dft", "energy_above_hull_meV_per_atom": 16, "magnetic_order": "antiferromagnetic"}, "notes_on_the_results": {"notes": ["It isn't an altermagnet, since a translation takes one spin's atoms to the other's, which makes the two spins' bands the same at every k-point. None of the orders that were searched is one.", "The remaining notes are on the crystal's structure and ground state.", "The crystal lies 16 meV per atom above another structure of this formula, one from the Materials Project in space group I4/mmm.", "In its magnetic order, a distortion shifts atoms by up to 0.03 Å, which is averaged out in the structure that is given."]}}